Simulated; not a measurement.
{"formula": "Rb3PuO4", "space_group": "P2/c", "property": "magnetic ordering temperature, exchange couplings and magnons", "method": {"name": "r²SCAN+U (U = 1 eV on Pu) fit to collinear orders' energies, with a classical Monte Carlo", "program": "The DFT code and UppASD 6.0.2", "known_error": "Our tests had too few crystals with such spins to give its error."}, "notes": ["These values belong to the calculated collinear order, which may well not be the real one, and another order would have others.", "The couplings are from the energies of collinear orders, with the relaxed crystal held. 14 runs were made, in cells of up to 32 atoms. The k-meshes have 16 to 36 points. The order's distortion, which is averaged out of the structure, is left out of these runs too. It lowers the calculated order, so the model can understate that order's stability and its ordering temperature.", "The Curie–Weiss temperature is much rougher than an ordering temperature, and can have the wrong sign where couplings compete.", "With the same couplings, quantum spins S would have mean-field and Curie–Weiss temperatures (S + 1)/S times as large as these classical ones.", "With a U the couplings and magnons may still be too strong. Classical spins order too low, which can hide that in the temperature.", "The remaining notes are on the crystal's structure and ground state.", "r²SCAN+U can choose the wrong magnetic order, or give one to a crystal that really has none."], "caution": "Some of these results are doubtful; see the notes after them.", "structure": {"cell": {"a": 6.882, "b": 7.762, "c": 6.31, "beta": 108.96}, "sites": [["Rb", "2e", 0, 0.1167, 0.25], ["Rb", "2e", 0, 0.6365, 0.25], ["Rb", "2f", 0.5, 0.3879, 0.25], ["Pu", "2f", 0.5, 0.8922, 0.25], ["O", "4g", 0.3006, 0.2954, 0.5764], ["O", "4g", 0.3274, 0.0841, 0.0126]], "relaxed_in": "r²SCAN+U (U = 1 eV on Pu)", "starting_structure": "a calculated one from the Alexandria database"}, "values": {"curie_temperature_K": null}, "ground_state": {"method": "r²SCAN+U", "program": "dft", "energy_above_hull_meV_per_atom": 0, "magnetic_order": "ferromagnetic", "kind_of_order_is_decided_in_this_method": false}, "notes_on_the_results": {"notes": ["Because of the f moments of Pu, none of the figures below is given as a value.", "They are fitted to E = −Σ J e·e over pairs of unit vectors, so a positive J favours parallel spins. There are 5 couplings, out to 6.9 Å, which take in those of longer bonds. Of the couplings, 3 are too small to tell from none, and taken as none. The fit misses the energies by 0.24 meV per spin, where those energies span 9.4 meV per spin. So large a misfit could hide weak couplings that matter, so the results are rough. The spins are Pu 3.0 μB, by the orders' net moments. Spin–orbit coupling is left out, and the functional describes the f moments of Pu badly, so what follows may be far from the truth.", "The chief couplings in meV, each with the first atom's number of such neighbours: Pu–Pu +4.55 (2 at 3.57 Å), +0.44 (2 at 6.31 Å).", "All of one atom's couplings add up to: Pu +9.98 meV.", "In the model this order is stable against every small turn, so no spiral, canting or other order lies lower.", "In a classical Monte Carlo (UppASD) it orders at 1.1 K, against 39 K in mean field. Its couplings of over a twentieth of the strongest join the spins only into chains. The Monte Carlo's figure then rests on what little holds the order together, and on the shape of the sample that was simulated, so it isn't given as a value. Whether and where the real crystal orders would also depend on quantum fluctuations and on the anisotropy, which is left out. The Curie–Weiss temperature is +39 K for these classical spins.", "Magnons, by UppASD's linear spin-wave theory without anisotropy: their band is 12 meV wide, and some spins twist almost freely, at least in one direction, so no stiffness is given for the long waves.", "The remaining notes are on the crystal's structure and ground state.", "The ground state's moments on plutonium are the spins alone, without the orbital moments that spin–orbit coupling brings. The real moments on plutonium, and their order, may be quite different, or they may vanish.", "The magnetic order is undecided, since the lowest states are too close to rank with confidence.", "An order of the f orbitals shifts atoms by up to 0.01 Å, which is averaged out in the structure that is given."]}, "run_times": {"this_property": ["r²SCAN+U single point, 2 runs (16 atoms, 36 k-points, spin-polarised): 2.9 to 5.5 min each on 4 vCPUs (Intel Xeon).", "r²SCAN+U single point, 12 runs (32 atoms, spin-polarised): from 54 s (16 k-points) to 2.1 min (24 k-points) on 16 vCPUs (Intel Xeon), summing to 18 min.", "UppASD, classical Heisenberg Monte Carlo temperature scan with the model's ground state and spin waves (2 spins and 4 couplings per cell, supercells of some thousands of spins): 23 s on 16 vCPUs (AMD EPYC).", "Together these used 5.4 vCPU-hours."]}}